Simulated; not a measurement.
{"step": "Si3H8* → SiH3SiH2SiH2* + H*", "face": "tetragonal MoSi₂(110)", "about": "Part of a network of reactions for the thermal atomic layer deposition of MoSi2 on itself. The slab was cut from the crystal at rev-vdW-DF2's lattice (a = 3.215, c = 7.867 Å), and is 6.8 Å thick, with its lowest 50% of atoms held and Mo and Si outermost. In rev-vdW-DF2 its surface energy is 8% above that of the lowest face that was tried, (112), at chemical potentials midway between those of the film's equilibria with its two neighbouring solids. In rev-vdW-DF2's tests of this slab with Cl, CO and an adatom, a finer k-mesh than the energies' moved an energy of adsorption by up to 0.005 eV (0.2%), a wider cell (where the site was the same) by 0.007 eV (0.3%), and more held layers by 0.04 eV (2.1%), where the percentages are of those energies' mean size. The film is taken to be this form of the crystal, though it may grow in another, or be amorphous.", "method": "Plane-wave PAW DFT in our DFT code. rev-vdW-DF2 made the structures and vibrations, from starts that learned potentials proposed, and r²SCAN+rVV10, optB88-vdW and RPBE are single points on those structures. optB88-vdW is close kin to rev-vdW-DF2, so their agreement shows little, and RPBE has no dispersion, so it binds large fragments too weakly. A star marks what is adsorbed. Each fragment is alone in its cell on a clean face, where a film that grows is crowded and rough. Energies are electronic, with no zero-point energy unless they say so. The slab is Mo28Si56, with its lowest 42 atoms held, in a cell of 1.25 nm² by 22.5 Å, with a dipole correction. Its k-mesh is 2×2 shifted for structures and 3×3 for energies, which are extrapolated from a Gaussian smearing of 0.2 eV. Each energy had a search for lower electronic states. rev-vdW-DF2's also tested for a magnet, and the other methods have spin only where it found one. Wavenumbers are with the slab held still, so by the reduced mass the stretch of a bond to one of its atoms is too low, by up to about half where that atom is much the lighter. Reactants and products are each at their lowest found, and apart, from runs that aren't among those timed here. For a metal complex that any cycle doses, a whole silane, H2, O2, O3 and N2O, that is only among the forms in which it lands from the gas. Free molecules and solids were relaxed in rev-vdW-DF2 too, in cells and meshes of their own, and each method has one cutoff for them and the slab. Atoms count as bonded within 1.22 times the sum of their covalent radii plus 0.1 Å, and hollows of different stacking aren't told apart.", "search": "The learned potential PET-MAD began 18 scans and 40 guesses with the bonds half made, and refined the lowest, which it also tried at 24 other places. Another learned potential climbed from 32 copies of the lowest tops. DFT tried 4 of the lowest paths, and a lower one may exist. Moves between sites and conformers are taken to be faster than the step. One calculator jumped between all these structures, which is the likely cause of any warning on its trajectory's energy.", "known_errors": ["Against 15 barriers of small molecules on Ru, Rh, Ir and NiAl, derived from measurements (three are those of functionals that match molecular beams, one of them RPBE), the mean absolute error was 0.41 eV (46% of the mean size) in rev-vdW-DF2, 0.50 (55%) in r²SCAN+rVV10, 0.35 (39%) in optB88-vdW and 0.16 (18%) in RPBE. On average rev-vdW-DF2 put the 7 from the gas 0.56 eV (77%) too low, the 5 splittings on the surface 0.29 eV (31%) too low and the 3 recombinations 0.28 eV (22%) too high. In rev-vdW-DF2, 29 differences between them of over 0.2 eV (0.87 on average) were 58% off, and 86% had the right sign. So rev-vdW-DF2 missed our pass mark (0.2 eV and 25%, with differences under 50% off and 85% right in sign). RPBE met it. Trends between faces are barely tested. No measured case had a halogen, a precursor or a large ligand, or was on Mo or a silicide.", "A random 162 steps were searched again on PET-MAD alone, about three times as hard and from another seed. In rev-vdW-DF2 its top was over 0.1 eV lower (about 14% of a typical barrier) in 24, and that much higher in 11. Only 10 of the lower ones were converged saddles that lead to the products, and those were at most 0.5 eV lower.", "As a test of the program alone, VASP made r²SCAN+rVV10 single points on the same structures for 1099 steps of smaller fragments without spin. Its barriers differed from our DFT code's by a mean 0.004 eV (0.6% of their mean size), and by at most 0.03."], "outcome": "The top is a saddle that was converged on DFT's forces, with a negative curvature along its mode. DFT relaxations from its two sides gave the structures before and after it. Those could stop at 0.05 eV/Å, so either may be a shelf and no true minimum.", "top_above_the_reactants_eV": {"r²SCAN+rVV10": 1.02, "optB88-vdW": 0.83, "RPBE": 0.88}, "top_above_the_free_molecule_eV": {"r²SCAN+rVV10": -2.39, "optB88-vdW": -2.0, "RPBE": -0.92, "signs": "agree"}, "reaction_energy_eV": {"rev-vdW-DF2": -0.15, "r²SCAN+rVV10": -0.17, "optB88-vdW": -0.09, "RPBE": -0.07, "range": "0.10 eV, 83% of their mean size (0.08 eV without RPBE)", "signs": "agree"}, "rates": {"about": "By transition-state theory, at kT/h over the highest in free energy of the top and the two sides, with no tunnelling, diffusion or count of equivalent paths. Where two fragments meet, a constant is per site, and is to be multiplied by both coverages. The adsorbate's atoms vibrate harmonically on a rigid slab, with imaginary modes and those under 50 cm⁻¹ raised to that, which understates the entropy of what is loosely bound.", "°C": [200, 300, 400], "forward": {"rev-vdW-DF2_zero_point_change_to_the_top_eV": -0.04, "rev-vdW-DF2_prefactor_over_the_top_at_300_°C_per_s": "1.6e+13", "log10_rate_constant_per_s": {"rev-vdW-DF2": [3.9, 5.6, 6.8], "r²SCAN+rVV10": [2.7, 4.6, 5.9], "optB88-vdW": [4.8, 6.3, 7.4], "RPBE": [4.2, 5.8, 7.0], "range": [2.1, 1.7, 1.5], "range_without_RPBE": [2.1, 1.7, 1.5]}}, "backward": {"rev-vdW-DF2_zero_point_change_to_the_top_eV": 0.04, "rev-vdW-DF2_prefactor_over_the_top_at_300_°C_per_s": "7.6e+12", "log10_rate_constant_per_s": {"rev-vdW-DF2": [1.2, 3.3, 4.7], "r²SCAN+rVV10": [-0.3, 2.0, 3.7], "optB88-vdW": [2.6, 4.4, 5.7], "RPBE": [2.3, 4.2, 5.5], "range": [2.9, 2.4, 2.0], "range_without_RPBE": [2.9, 2.4, 2.0]}}, "from_the_gas": {"about": "Of an ideal gas that is trapped at every collision, and then either leaves or takes this step, on 15 sites a nm².", "collisions_per_site_and_s_at_10_Pa": [8400.0, 7600.0, 7000.0], "log10_chance_per_collision": {"rev-vdW-DF2": [0.0, 0.0, 0.0], "r²SCAN+rVV10": [0.0, 0.0, 0.0], "optB88-vdW": [0.0, 0.0, 0.0], "RPBE": [0.0, 0.0, 0.0], "range": [0.0, 0.0, 0.0], "range_without_RPBE": [0.0, 0.0, 0.0]}}}, "in_rev-vdW-DF2": {"apart": {"Si3H8*": "Si to 1 Mo and 1 Si (×2); H to 1 Mo (×3); Si to 1 Mo and 2 Si", "H*": "H to 1 Mo", "SiH3SiH2SiH2*": "Si to 1 Mo and 2 Si (×2); H to 1 Mo (×3); Si to 1 Mo and 1 Si"}, "along_the_path": {"before": {"eV_against_the_top_on_the_structures_mesh": -0.83, "parting_Si1–H3_Å": 1.75, "bonded": "Si to 1 Mo and 1 Si (×2); H to 1 Mo (×3); Si to 1 Mo and 2 Si"}, "top": {"eV_against_the_top_on_the_structures_mesh": 0.0, "parting_Si1–H3_Å": 3.58, "bonded": "Si to 1 Mo and 1 Si (×2); H to 1 Si; Si to 1 Mo and 2 Si; H to 1 Mo (×2)"}, "after": {"eV_against_the_top_on_the_structures_mesh": -0.29, "parting_Si1–H3_Å": 3.87, "bonded": "Si to 1 Mo and 1 Si (×2); H to 1 Si; Si to 1 Mo and 2 Si; H to 1 Mo (×2)"}}, "at_the_top": {"bonds_to_the_slab_Å": {"Si1–Si(s)": [2.54], "Si1–Mo(s)": [2.56], "H3–Si(s)": [1.52], "Si5–Mo(s)": [2.55], "Si5–Si(s)": [2.68, 2.76], "H7–Mo(s)": [1.77], "Si8–Mo(s)": [2.65], "Si8–Si(s)": [2.8], "H9–Mo(s)": [1.8]}, "own_bonds_Å": {"Si1–H2": 1.51, "Si1–H4": 1.51, "Si1–Si5": 2.55, "Si5–H6": 1.51, "Si5–H7": 1.89, "Si5–Si8": 2.42, "Si8–H9": 1.72, "Si8–H10": 1.51, "Si8–H11": 1.5}, "bader_charge_e": -1.15, "bader_charges_e": {"Si1": 1.14, "Si5": 0.71, "Si8": 1.59}, "work_function_eV": {"clean": 4.45, "with_it": 4.75}, "d_band_centre_of_the_bonded_atoms_when_clean_eV": -0.11, "largest_move_of_a_slab_atom_Å": 0.2, "wavenumbers_cm-1": "470i 85 116 136 164 203 220 263 292 328 361 370 380 478 499 522 532 558 575 652 670 756 863 926 1019 1584 1688 1888 2017 2035 2055 2070 2080", "structure_Å": "Si1 0.00 0.00 2.15; H2 -1.30 -0.34 2.85; H3 -0.79 3.45 1.61; H4 1.02 0.40 3.19; Si5 0.17 -2.55 2.15; H6 -0.36 -2.88 3.53; H7 -1.54 -3.17 1.65; Si8 2.58 -2.42 2.37; H9 3.87 -1.55 1.64; H10 2.64 -1.48 3.55; H11 3.26 -3.67 2.84; Si(s) 0.74 -1.09 -0.02; Mo(s) -0.15 1.29 -0.06; Si(s) -1.02 3.91 0.18; Si(s) 1.58 -3.66 0.07; Mo(s) -1.01 -3.11 -0.04; Mo(s) 3.27 -1.63 -0.06"}}, "doubts": ["Some of these results are doubtful; see the notes after them."], "notes_on_the_results": {"doubts": ["On PET-MAD the molecule broke as it landed in 24 of 112 tries, so it probably also has a faster way to split than this one."]}, "run_times": ["a search for a fragment's poses with the learned potential PET-MAD (95 atoms): 1,350 s on 16 vCPUs (AMD EPYC).", "a search for a step's saddles with the learned potential PET-MAD (95 atoms): 515 s on 16 vCPUs (AMD EPYC).", "rev-vdW-DF2 search for a saddle and its ends in our DFT code, with the learned potential PET-MAD choosing the steps, 2 runs (95 atoms): 1,086 to 3,248 s each on 16 vCPUs (Intel Xeon).", "rev-vdW-DF2 relaxation of a slab in our DFT code (84 atoms): 23 s on 16 vCPUs (AMD EPYC).", "rev-vdW-DF2 single point on a slab in our DFT code, with a search for lower electronic states, 3 runs (84 to 95 atoms): 35 to 329 s each on 16 vCPUs (AMD EPYC, Intel Xeon).", "r²SCAN+rVV10 single point on a slab in our DFT code, with a search for lower electronic states, 2 runs (84 to 95 atoms): 251 to 314 s each on 16 vCPUs (Intel Xeon).", "optB88-vdW single point on a slab in our DFT code, with a search for lower electronic states, 2 runs (84 to 95 atoms): 63 to 168 s each on 16 vCPUs (Intel Xeon).", "RPBE single point on a slab in our DFT code, with a search for lower electronic states, 2 runs (84 to 95 atoms): 22 to 101 s each on 16 vCPUs (AMD EPYC, Intel Xeon).", "searches for saddles and their ends with a learned potential, and not DFT (95 atoms): 24 s on one shared H100.", "rev-vdW-DF2 force constants of an adsorbate by finite differences in our DFT code, 2 runs (95 atoms): 500 to 1,053 s each on 16 vCPUs (AMD EPYC, Intel Xeon)."]}